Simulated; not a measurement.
{"formula": "BaIn", "space_group": "Cmmm", "property": "relaxed structure and formation energy", "method": {"name": "r²SCAN", "program": "dft", "known_error": "On alloys and other crystals with few anions or none in our tests, it missed measured formation enthalpies by 0.05 eV per atom and volumes by 1.5% on average. Its competing phases and elements may have used any of our builds. Put on one zero, their energies agreed within 0.13 meV per atom in nine of ten, but about one magnetic run in fifty ended in another state."}, "notes": ["A learned potential took the relaxation's first steps, and DFT finished it. No distortion of lower symmetry was looked for, except any that an order of spins or orbitals brings, so the crystal may be unstable against one.", "The hull is built from a list of measured and predicted phases of these elements, in the same method. Most of those were relaxed by a learned potential and then loosely by DFT, which in a few left the potential's cell as it was.", "The states at the Fermi level are averaged over about 0.1 eV.", "The formation energy is relative to bcc Ba and tetragonal In."], "values": {"formation_energy_eV_per_atom": -0.551, "energy_above_hull_meV_per_atom": 28, "cohesive_energy_eV_per_atom": 2.77, "band_gap_eV": 0.0, "states_at_fermi_level_per_eV_per_atom": 0.6, "unenhanced_sommerfeld_coefficient_mJ_per_K2_per_mol_of_atoms": 1.41, "density_g_per_cm3": 5.54, "volume_Å3_per_atom": 37.77, "magnetic_order": "none", "dimensions_of_bonding": 3, "is_polar": false, "nearest_neighbours_Å": {"In–In": 3.1, "Ba–In": 3.66}, "neighbours": {"Ba": "8 In (4 at 3.66 and 4 at 3.77 Å) and 5 Ba (1 at 3.84, 2 at 4.10 and 2 at 4.12 Å)", "In": "1 In at 3.10 Å and 8 Ba (4 at 3.66 and 4 at 3.77 Å)"}, "lowest_mixture_of_other_formulas": [{"formula": "Ba3In2", "space_group": "P4_32_12", "share_of_atoms": 0.625, "formation_energy_eV_per_atom": -0.492, "structure_is_by_analogy": true}, {"formula": "BaIn2", "space_group": "Imma", "share_of_atoms": 0.375, "formation_energy_eV_per_atom": -0.655, "structure_is_from": "the Materials Project"}], "energy_above_that_mixture_meV_per_atom": 2}, "structure": {"cell": {"a": 8.129, "b": 9.063, "c": 4.101}, "sites": [["Ba", "4i", 0, 0.2121, 0], ["In", "4h", 0.3095, 0, 0.5]], "relaxed_in": "r²SCAN", "before_relaxation": {"source": "a calculated one from the Alexandria database", "space_group": "Cmmm", "cell": {"a": 8.182, "b": 8.987, "c": 4.171}, "sites": [["Ba", "4i", 0, 0.215, 0], ["In", "4h", 0.305, 0, 0.5]]}}, "notes_on_the_results": {"notes": ["The crystal lies 28 meV per atom above another structure of this formula, one from the Materials Project in space group Cmcm. That structure has a formation energy of −0.579 eV per atom and 36.6 Å³ per atom, and is listed with 8 atoms in its primitive cell. On its own mesh of k-points, that structure's gap is zero in r²SCAN. The Materials Project or the COD lists a sample in that space group.", "No lower state came from starting with parallel or opposed spins."]}, "run_times": {"relaxation_and_ground_state": ["The learned potential PET-MAD, first guess at the structure, which DFT may not use (4 atoms): 17 s on 4 vCPUs (AMD EPYC).", "r²SCAN single point, 9 runs: from 7 s (4 atoms, 216 k-points, light settings) to 17 s (8 atoms, 108 k-points, spin-polarised, light settings) on 4 vCPUs (AMD EPYC), summing to 1.9 min.", "r²SCAN relaxation (4 atoms, 250 k-points, 7 steps): 22 s on 4 vCPUs (AMD EPYC).", "r²SCAN relaxation (4 atoms, 1,408 k-points, 6 steps): 16 s on 16 vCPUs (AMD EPYC).", "r²SCAN single point with band energies (4 atoms, 300 k-points, bands at 262 k-points): 16 s on 4 vCPUs (AMD EPYC).", "Together these used 16 vCPU-minutes."]}}